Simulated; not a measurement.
{"formula": "LiSrAlF6", "space_group": "P-31c", "property": "formation and cohesive energy", "units": {"formation energy": "eV per atom", "cohesive energy": "eV per atom"}, "notes": ["These energies are for 0 K, without zero-point motion, and without spin–orbit coupling unless their method names it.", "The starting structure is a calculated one from the Materials Project, with 18 atoms in the primitive cell.", "A method without structure_from relaxed the crystal itself. Its time sums all of its runs on this crystal, with any search of magnetic orders. A method with structure_from starts from that ground state, whose runs its time leaves out, and so does one with relaxed_again_from, which then relaxes the crystal by its own method. Runs on elements and free atoms, which many crystals share, are mostly left out too. Machines differ, so like runs' times can differ severalfold. K-points are counted before symmetry."], "calculated": {"the local density approximation": [{"method": "LDA", "program": "our DFT code", "notes": ["Its PAW files were made for PBE, and in tests two programs' LDA formation energies typically differed by 0.01 eV per atom, and by 0.02 in oxides."], "values": {"formation energy": -3.827}, "vCPU_hours": 0.14, "longest_run": "Our DFT code, LDA single point with band energies (18 atoms, 48 k-points, bands at 55 k-points): 36 s on 4 vCPUs (Intel Xeon)"}], "GGAs": [{"method": "BLYP", "program": "our DFT code", "values": {"formation energy": -3.744}, "vCPU_hours": 0.12, "longest_run": "Our DFT code, BLYP relaxation (18 atoms, 48 k-points, 6 steps): 25 s on 4 vCPUs (Intel Xeon)"}, {"method": "PBE", "program": "our DFT code", "values": {"formation energy": -3.575}, "vCPU_hours": 0.16, "longest_run": "Our DFT code, PBE single point (18 atoms, 196 k-points): 31 s on 4 vCPUs (Intel Xeon)"}, {"method": "PBEsol", "program": "our DFT code", "values": {"formation energy": -3.592}, "vCPU_hours": 0.13, "longest_run": "Our DFT code, PBEsol relaxation (18 atoms, 48 k-points, 4 steps): 24 s on 4 vCPUs (Intel Xeon)"}, {"method": "revPBE", "program": "our DFT code", "values": {"formation energy": -3.462}, "vCPU_hours": 0.15, "longest_run": "Our DFT code, revPBE single point with band energies (18 atoms, 48 k-points, bands at 36 k-points): 34 s on 4 vCPUs (Intel Xeon)", "notes_on_the_results": {"notes": ["Its formation energy is from bcc Li (space group Im-3m), fcc Sr (space group Fm-3m, ferromagnetic in revPBE, unlike the real metal), fcc Al (space group Fm-3m) and F₂ molecules."]}}, {"method": "RPBE", "program": "our DFT code", "values": {"formation energy": -3.469}, "vCPU_hours": 0.12, "longest_run": "Our DFT code, RPBE single point (18 atoms, 196 k-points): 29 s on 4 vCPUs (Intel Xeon)", "notes_on_the_results": {"notes": ["Its formation energy is from bcc Li (space group Im-3m), fcc Sr (space group Fm-3m, ferromagnetic in RPBE, unlike the real metal), fcc Al (space group Fm-3m) and F₂ molecules."]}}], "GGAs with dispersion forces": [{"method": "BEEF-vdW", "program": "VASP 6.6.1", "values": {"formation energy": -3.728}}, {"method": "optB86b-vdW", "program": "VASP 6.6.1", "values": {"formation energy": -3.727}}, {"method": "optB88-vdW", "program": "VASP 6.6.1", "values": {"formation energy": -3.816}}, {"method": "PBE+D3", "program": "our DFT code", "values": {"formation energy": -3.614}, "vCPU_hours": 0.16, "longest_run": "Our DFT code, PBE+D3 single point (18 atoms, 256 k-points): 33 s on 4 vCPUs (Intel Xeon)"}, {"method": "rev-vdW-DF2", "program": "VASP 6.6.1", "values": {"formation energy": -3.714}}, {"method": "revPBE+D3", "program": "our DFT code", "values": {"formation energy": -3.534}, "vCPU_hours": 0.16, "longest_run": "Our DFT code, revPBE+D3 single point (18 atoms, 196 k-points): 33 s on 4 vCPUs (Intel Xeon)"}, {"method": "rVV10", "program": "VASP 6.6.1", "values": {"formation energy": -3.735}}, {"method": "vdW-DF-cx", "program": "VASP 6.6.1", "values": {"formation energy": -3.661}}, {"method": "vdW-DF2", "program": "VASP 6.6.1", "values": {"formation energy": -3.909}}, {"method": "vdW-DF3-opt2", "program": "VASP 6.6.1", "values": {"formation energy": -3.742}}], "meta-GGAs": [{"method": "LAK", "program": "VASP 6.6.1", "values": {"formation energy": -3.938}}, {"method": "MS2", "program": "VASP 6.6.1", "values": {"formation energy": -3.575}}, {"method": "r²SCAN", "program": "our DFT code", "values": {"formation energy": -3.867, "cohesive energy": 5.23}, "vCPU_hours": 0.16, "longest_run": "Our DFT code, r²SCAN single point (18 atoms, 256 k-points): 39 s on 4 vCPUs (Intel Xeon)", "notes_on_the_results": {"notes": ["Its formation energy is from bcc Li (space group Im-3m), fcc Sr (space group Fm-3m, ferromagnetic in r²SCAN, unlike the real metal; the moments lower it by about 8 meV per atom), fcc Al (space group Fm-3m) and F₂ molecules."]}}, {"method": "r²SCAN", "program": "VASP 6.6.1", "values": {"formation energy": -3.882, "cohesive energy": 5.21}, "notes_on_the_results": {"notes": ["Its formation energy is from bcc Li (space group Im-3m), fcc Sr (space group Fm-3m, ferromagnetic in r²SCAN, unlike the real metal; the moments lower it by about 8 meV per atom), fcc Al (space group Fm-3m) and F₂ molecules."]}}, {"method": "r²SCAN+D3", "program": "our DFT code", "values": {"formation energy": -3.888}, "vCPU_hours": 0.16, "longest_run": "Our DFT code, r²SCAN+D3 relaxation (18 atoms, 48 k-points, 6 steps): 27 s on 4 vCPUs (Intel Xeon)", "notes_on_the_results": {"notes": ["Its formation energy is from bcc Li (space group Im-3m), fcc Sr (space group Fm-3m, ferromagnetic in r²SCAN+D3, unlike the real metal; the moments lower it by about 8 meV per atom), fcc Al (space group Fm-3m) and F₂ molecules."]}}, {"method": "r²SCAN+D4", "program": "our DFT code", "values": {"formation energy": -3.886}, "vCPU_hours": 0.16, "longest_run": "Our DFT code, r²SCAN+D4 single point (18 atoms, 256 k-points): 36 s on 4 vCPUs (Intel Xeon)", "notes_on_the_results": {"notes": ["Its formation energy is from bcc Li (space group Im-3m), fcc Sr (space group Fm-3m, ferromagnetic in r²SCAN+D4, unlike the real metal; the moments lower it by about 8 meV per atom), fcc Al (space group Fm-3m) and F₂ molecules."]}}, {"method": "r²SCAN+rVV10", "program": "our DFT code", "values": {"formation energy": -3.899, "cohesive energy": 5.3}, "vCPU_hours": 0.23, "longest_run": "Our DFT code, r²SCAN+rVV10 single point (18 atoms, 48 k-points, spin-polarised): 31 s on 4 vCPUs (Intel Xeon)", "notes_on_the_results": {"notes": ["Its formation energy is from bcc Li (space group Im-3m), fcc Sr (space group Fm-3m, ferromagnetic in r²SCAN+rVV10, unlike the real metal; the moments lower it by about 8 meV per atom), fcc Al (space group Fm-3m) and F₂ molecules."]}}, {"method": "SCAN", "program": "VASP 6.6.1", "values": {"formation energy": -3.891}, "notes_on_the_results": {"notes": ["Its formation energy is from bcc Li (space group Im-3m), fcc Sr (space group Fm-3m, ferromagnetic in SCAN, unlike the real metal), fcc Al (space group Fm-3m) and F₂ molecules."]}}], "hybrid functionals": [{"method": "B3LYP", "program": "our DFT code", "values": {"formation energy": -3.921}, "vCPU_hours": 0.36, "longest_run": "Our DFT code, r²SCAN single point (18 atoms, 256 k-points): 39 s on 4 vCPUs (Intel Xeon)"}, {"method": "HSE06", "program": "our DFT code", "values": {"formation energy": -3.743}, "vCPU_hours": 0.39, "longest_run": "Our DFT code, r²SCAN single point (18 atoms, 256 k-points): 39 s on 4 vCPUs (Intel Xeon)", "notes_on_the_results": {"notes": ["Its formation energy is from bcc Li (space group Im-3m), fcc Sr (space group Fm-3m, ferromagnetic in the lowest state that our search found in HSE06, unlike the real metal; the moments lower it by about 5 meV per atom), fcc Al (space group Fm-3m) and F₂ molecules."]}}, {"method": "HSE06+D3", "program": "our DFT code", "values": {"formation energy": -3.779}, "vCPU_hours": 0.41, "longest_run": "Our DFT code, r²SCAN+rVV10 single point (18 atoms, 48 k-points, spin-polarised): 31 s on 4 vCPUs (Intel Xeon)", "notes_on_the_results": {"notes": ["Its formation energy is from bcc Li (space group Im-3m), fcc Sr (space group Fm-3m, ferromagnetic in the lowest state that our search found in HSE06+D3, unlike the real metal; the moments lower it by about 5 meV per atom), fcc Al (space group Fm-3m) and F₂ molecules."]}}, {"method": "HSEsol", "program": "our DFT code", "values": {"formation energy": -3.774}, "vCPU_hours": 0.62, "longest_run": "Our DFT code, HSEsol relaxation (18 atoms, 18 k-points, 4 steps): 74 s on 16 vCPUs (AMD EPYC)", "notes_on_the_results": {"notes": ["Its formation energy is from bcc Li (space group Im-3m), fcc Sr (space group Fm-3m, ferromagnetic in the lowest state that our search found in HSEsol, unlike the real metal), fcc Al (space group Fm-3m) and F₂ molecules."]}}, {"method": "PBE0", "program": "our DFT code", "values": {"formation energy": -3.756}, "vCPU_hours": 0.42, "longest_run": "Our DFT code, r²SCAN single point (18 atoms, 256 k-points): 39 s on 4 vCPUs (Intel Xeon)"}, {"method": "r²SCAN0", "program": "our DFT code", "values": {"formation energy": -3.968}, "vCPU_hours": 0.53, "longest_run": "Our DFT code, r²SCAN0 relaxation (18 atoms, 18 k-points, 4 steps): 50 s on 16 vCPUs (Intel Xeon)", "notes_on_the_results": {"notes": ["Its formation energy is from bcc Li (space group Im-3m), fcc Sr (space group Fm-3m, ferromagnetic in the lowest state that our search found in r²SCAN0, unlike the real metal), fcc Al (space group Fm-3m) and F₂ molecules."]}}, {"method": "r²SCANh", "program": "our DFT code", "values": {"formation energy": -3.908}, "vCPU_hours": 0.36, "longest_run": "Our DFT code, r²SCAN single point (18 atoms, 256 k-points): 39 s on 4 vCPUs (Intel Xeon)", "notes_on_the_results": {"notes": ["Its formation energy is from bcc Li (space group Im-3m), fcc Sr (space group Fm-3m, ferromagnetic in the lowest state that our search found in r²SCANh, unlike the real metal; the moments lower it by about 15 meV per atom), fcc Al (space group Fm-3m) and F₂ molecules."]}}]}, "without_a_value": [{"methods": ["AM05 in VASP"], "why": "It ran, and gave no value of this that we count. Its report says: Elemental F couldn't be calculated in AM05, so there is no formation energy."}, {"methods": ["revTPSS in VASP"], "why": "Our set-up doesn't run it."}, {"methods": ["OFR2 in VASP"], "why": "Our set-up doesn't run it."}]}